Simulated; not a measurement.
{"formula": "Mg3Rh", "space_group": "P6_3/mmc", "property": "Bader charges", "method": {"name": "r²SCAN, with Bader's analysis of the density", "program": "our DFT code", "known_error": "In our tests on over 100 crystals, our DFT code's and VASP's mean charges of an element differed by 0.01 e in the median, and by about 0.3 e at most, in perchlorates, where our DFT code's match a calculation with all the electrons."}, "notes": ["A Bader charge is not an oxidation state: in a salt it's usually smaller, and in an alloy it also counts how the atoms share the space.", "Our own script averages the atoms' charges, and gives any maximum of the density on a bond between two like atoms of a non-metal or metalloid to those atoms.", "Electrons between the atoms, as in an electride, count as an atom's unless the density has a maximum there."], "caution": "The crystal's structure or ground state is in some doubt; see the notes after the results.", "values": {"mean_charges_e": {"Mg": 1.43, "Rh": -4.3}, "mean_basin_volumes_Å3": {"Mg": 7.5, "Rh": 51.8}}, "structure": {"cell": {"a": 4.58, "c": 8.193}, "sites": [["Mg", "2b", 0, 0, 0.25], ["Mg", "4f", "1/3", "2/3", 0.5769], ["Rh", "2c", "1/3", "2/3", 0.25]], "relaxed_in": "r²SCAN", "starting_structure": "a calculated one from the Alexandria database"}, "ground_state": {"method": "r²SCAN", "program": "our DFT code", "energy_above_hull_meV_per_atom": 23, "magnetic_order": "none"}, "notes_on_the_results": {"notes": ["The remaining notes are on the crystal's structure and ground state.", "Another structure of this formula, a measured one (COD 7222583) in space group P6_3cm, lies 17 meV per atom below the crystal."]}, "run_times": {"this_property": ["Our DFT code, r²SCAN single point with Bader charges (8 atoms, 726 k-points): 23 s on 4 vCPUs (Intel Xeon)."]}}